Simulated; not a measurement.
{"series": "Selective deposition: SiMe₂(tBu)(NMe₂) [(tert-butyl)(dimethylamino)dimethylsilane] on each surface", "what_changes": "the surface", "about": "These values are gathered from the members' own records, and the series may have further members that aren't given here. A pair of members is compared in the methods that have both. The methods disagree on it if two put it in opposite orders, each by more than any stated margin, and it's otherwise too close to tell if one is within that margin. Signs are counted likewise. A percentage is null where the mean size is within the margin. Agreement between methods doesn't show that they're right.", "quantities": [{"quantity": "the whole molecule's adsorption energy, in eV", "methods_and_checks": ["Plane-wave PAW DFT on slabs in the DFT code. Learned potentials proposed the structures, r²SCAN+rVV10 converged them, and any other method is a single point on those. Energies have no zero-point terms. The fastest of the searched reactions is taken for each member, by transition-state theory at 250 °C and 10 Pa, so its sort can change along the series. No rate can exceed the gas's collisions with a site. A star marks what is bound to the surface, and an amorphous face is one small patch, whose sites may not be typical. A product can fall back until its by-product leaves, or until a further step uses it up, which is assumed to take a second. An H atom that splits off an arriving molecule on a metal is assumed not to return. This method's transition states missed our check against measurements: r²SCAN+rVV10 put 18 of 19, mostly of small molecules on silicon and metals, lower against the gas than experiments do, and was off by 0.38 eV on average (76% of their mean size, or 3.7 decades in a rate at 250 °C), and rev-vdW-DF2 by 0.30 eV (59%). A second check judged r²SCAN+rVV10's mean errors by pass marks that we fixed beforehand. Its measurements are mostly of small molecules, and its desorptions mostly of weakly bound ones, near 200 K. The 55 free-energy barriers to desorption from metals were 22% off, mostly too high, which passes, but is no better than guessing one value for all (rev-vdW-DF2 was 30% off, mostly too low, and misses). Without Au and Ag r²SCAN+rVV10's error is 32%, which would miss. The 31 on bare oxides and graphite were 18% off, which passes (rev-vdW-DF2 was 29% off, and misses). The 20 prefactors of desorption were 1.5 decades off, mostly too high, which only just passes, but is no better than guessing one value for all. The 16 free-energy barriers to a first reaction on metals were 26% off, mostly too low, which misses (rev-vdW-DF2 was 26% off, mostly too low, and misses). The 14 free-energy barriers to a layer's decomposition on metals were 51% off, mostly too high, which misses, and is no better than guessing one value for all (rev-vdW-DF2 was 50% off, and misses). The worst was four times too high, in a perfect layer that left its fragments no free site, and 3 more layers gave no value. The 10 chances that a precursor reacts at a collision were 4.2 decades off, too high in 8, which misses, and is no better than guessing one value for all (rev-vdW-DF2 was 4.0 decades off, too high in 8, and misses). About half of those references are our estimates from the dose that saturates a face, whereas the calculation is for its best site. The 12 chances that H₂ or CH₄ reacts at a collision with a metal were 1.6 decades off, too high in 12, which passes (rev-vdW-DF2 was 1.0 decades off, too high in 10, and passes). The 43 full layers' densities were 27% off, which misses. On metals the outcome was right for 42 of 43 molecules that react on heating, and 18 of 27 that leave whole, which misses. Another 5 of its slowest cases hadn't ended. No rate was checked for a precursor of Mo, Ru or Hf, on a native oxide, or for any precursor on a layer. These are calculated steps on ideal slabs, and no forecast of whether or where a film grows, even where the methods agree. A rule that we built on such steps called 22 of 50 published cases of selective deposition rightly (44%), where always saying “no selectivity” gets 25."], "members": [{"member": "amorphous Al₂O₃ with 7.2 OH per nm²", "r²SCAN+rVV10": -1.08, "rev-vdW-DF2": -0.99, "optB88-vdW": -1.25, "HSE06-D3(BJ)": -1.16, "ωB97M-V": -1.1}, {"member": "amorphous HfO₂ with 6.7 OH per nm²", "r²SCAN+rVV10": -1.19, "rev-vdW-DF2": -0.97, "optB88-vdW": -1.27, "HSE06-D3(BJ)": -1.33, "ωB97M-V": -1.23}, {"member": "amorphous SiO₂ with 4.1 OH per nm²", "r²SCAN+rVV10": -1.06, "rev-vdW-DF2": -1.01, "optB88-vdW": -1.28, "HSE06-D3(BJ)": -1.14, "ωB97M-V": -1.05}, {"member": "amorphous Si₃N₄ with 4.3 NH₂ and 4.3 NH per nm²", "r²SCAN+rVV10": -0.72, "rev-vdW-DF2": -0.63, "optB88-vdW": -0.86, "HSE06-D3(BJ)": -0.77, "ωB97M-V": -0.8}, {"member": "bare Cu(111)", "r²SCAN+rVV10": -0.89, "rev-vdW-DF2": -0.68, "optB88-vdW": -0.87}, {"member": "bare Mo(110)", "r²SCAN+rVV10": -1.24, "rev-vdW-DF2": -0.99, "optB88-vdW": -1.05}, {"member": "bare Ru(0001)", "r²SCAN+rVV10": -1.36, "rev-vdW-DF2": -0.98, "optB88-vdW": -1.03}, {"member": "bare W(110)", "r²SCAN+rVV10": -1.25, "rev-vdW-DF2": -0.95, "optB88-vdW": -0.99}, {"member": "methylated amorphous SiO₂ (a model of SiOCH), with 2.8 Si–CH₃ and 1.4 OH per nm²", "r²SCAN+rVV10": -0.86, "rev-vdW-DF2": -0.81, "optB88-vdW": -1.06, "HSE06-D3(BJ)": -0.92, "ωB97M-V": -0.85}]}, {"quantity": "the energy of the fastest reaction's top, from the reactants, in eV", "methods_and_checks": ["Plane-wave PAW DFT on slabs in the DFT code. Learned potentials proposed the structures, r²SCAN+rVV10 converged them, and any other method is a single point on those. Energies have no zero-point terms. The fastest of the searched reactions is taken for each member, by transition-state theory at 250 °C and 10 Pa, so its sort can change along the series. No rate can exceed the gas's collisions with a site. A star marks what is bound to the surface, and an amorphous face is one small patch, whose sites may not be typical. A product can fall back until its by-product leaves, or until a further step uses it up, which is assumed to take a second. An H atom that splits off an arriving molecule on a metal is assumed not to return. This method's transition states missed our check against measurements: r²SCAN+rVV10 put 18 of 19, mostly of small molecules on silicon and metals, lower against the gas than experiments do, and was off by 0.38 eV on average (76% of their mean size, or 3.7 decades in a rate at 250 °C), and rev-vdW-DF2 by 0.30 eV (59%). A second check judged r²SCAN+rVV10's mean errors by pass marks that we fixed beforehand. Its measurements are mostly of small molecules, and its desorptions mostly of weakly bound ones, near 200 K. The 55 free-energy barriers to desorption from metals were 22% off, mostly too high, which passes, but is no better than guessing one value for all (rev-vdW-DF2 was 30% off, mostly too low, and misses). Without Au and Ag r²SCAN+rVV10's error is 32%, which would miss. The 31 on bare oxides and graphite were 18% off, which passes (rev-vdW-DF2 was 29% off, and misses). The 20 prefactors of desorption were 1.5 decades off, mostly too high, which only just passes, but is no better than guessing one value for all. The 16 free-energy barriers to a first reaction on metals were 26% off, mostly too low, which misses (rev-vdW-DF2 was 26% off, mostly too low, and misses). The 14 free-energy barriers to a layer's decomposition on metals were 51% off, mostly too high, which misses, and is no better than guessing one value for all (rev-vdW-DF2 was 50% off, and misses). The worst was four times too high, in a perfect layer that left its fragments no free site, and 3 more layers gave no value. The 10 chances that a precursor reacts at a collision were 4.2 decades off, too high in 8, which misses, and is no better than guessing one value for all (rev-vdW-DF2 was 4.0 decades off, too high in 8, and misses). About half of those references are our estimates from the dose that saturates a face, whereas the calculation is for its best site. The 12 chances that H₂ or CH₄ reacts at a collision with a metal were 1.6 decades off, too high in 12, which passes (rev-vdW-DF2 was 1.0 decades off, too high in 10, and passes). The 43 full layers' densities were 27% off, which misses. On metals the outcome was right for 42 of 43 molecules that react on heating, and 18 of 27 that leave whole, which misses. Another 5 of its slowest cases hadn't ended. No rate was checked for a precursor of Mo, Ru or Hf, on a native oxide, or for any precursor on a layer. These are calculated steps on ideal slabs, and no forecast of whether or where a film grows, even where the methods agree. A rule that we built on such steps called 22 of 50 published cases of selective deposition rightly (44%), where always saying “no selectivity” gets 25."], "members": [{"member": "amorphous Al₂O₃ with 7.2 OH per nm²", "note": "O–H* + SiMe₂(tBu)(NMe₂) → O–SiMe₂(tBu)* + HNMe₂. Its saddle is very loose, or another motion's.", "r²SCAN+rVV10": 0.13, "rev-vdW-DF2": 0.22, "optB88-vdW": -0.05, "HSE06-D3(BJ)": 0.15, "ωB97M-V": 0.07}, {"member": "amorphous HfO₂ with 6.7 OH per nm²", "note": "O–H* + SiMe₂(tBu)(NMe₂) → O–SiMe₂(tBu)* + HNMe₂.", "r²SCAN+rVV10": 0.11, "rev-vdW-DF2": 0.27, "optB88-vdW": 0.01, "HSE06-D3(BJ)": 0.13, "ωB97M-V": 0.07}, {"member": "amorphous SiO₂ with 4.1 OH per nm²", "note": "O–H* + SiMe₂(tBu)(NMe₂) → O–SiMe₂(tBu)* + HNMe₂. Another proposed path, which might be lower, came to nothing in DFT.", "r²SCAN+rVV10": -0.3, "rev-vdW-DF2": -0.29, "optB88-vdW": -0.57, "HSE06-D3(BJ)": -0.33, "ωB97M-V": -0.35}, {"member": "amorphous Si₃N₄ with 4.3 NH₂ and 4.3 NH per nm²", "note": "N–H* + SiMe₂(tBu)(NMe₂) → N–SiMe₂(tBu)* + HNMe₂.", "r²SCAN+rVV10": 0.87, "rev-vdW-DF2": 0.9, "optB88-vdW": 0.71, "HSE06-D3(BJ)": 0.8, "ωB97M-V": 0.83}, {"member": "bare Cu(111)", "note": "SiMe₂(tBu)(NMe₂) → C₈H₂₀NSi* + H*, by C–H scission.", "r²SCAN+rVV10": 0.02, "rev-vdW-DF2": 0.24, "optB88-vdW": 0.12}, {"member": "bare Mo(110)", "note": "SiMe₂(tBu)(NMe₂) → C₈H₂₀NSi* + H*, by C–H scission.", "r²SCAN+rVV10": -0.81, "rev-vdW-DF2": -0.58, "optB88-vdW": -0.56}, {"member": "bare Ru(0001)", "note": "SiMe₂(tBu)(NMe₂) → C₈H₂₀NSi* + H*, by C–H scission.", "r²SCAN+rVV10": -1.03, "rev-vdW-DF2": -0.62, "optB88-vdW": -0.57}, {"member": "bare W(110)", "note": "SiMe₂(tBu)(NMe₂) → C₈H₂₀NSi* + H*, by C–H scission.", "r²SCAN+rVV10": -0.9, "rev-vdW-DF2": -0.59}, {"member": "methylated amorphous SiO₂ (a model of SiOCH), with 2.8 Si–CH₃ and 1.4 OH per nm²", "note": "O–H* + SiMe₂(tBu)(NMe₂) → O–SiMe₂(tBu)* + HNMe₂.", "r²SCAN+rVV10": -0.27, "rev-vdW-DF2": -0.23, "optB88-vdW": -0.52, "HSE06-D3(BJ)": -0.26, "ωB97M-V": -0.35}]}, {"quantity": "the fastest reaction's barrier from the bound molecule, in eV"}, {"quantity": "the fastest reaction's effective free-energy barrier G at 250 °C and 10 Pa, in eV, such that its rate for a site is (kT/h) exp(−G/kT)", "methods_and_checks": ["Plane-wave PAW DFT on slabs in the DFT code. Learned potentials proposed the structures, r²SCAN+rVV10 converged them, and any other method is a single point on those. Energies have no zero-point terms. The fastest of the searched reactions is taken for each member, by transition-state theory at 250 °C and 10 Pa, so its sort can change along the series. No rate can exceed the gas's collisions with a site. A star marks what is bound to the surface, and an amorphous face is one small patch, whose sites may not be typical. A product can fall back until its by-product leaves, or until a further step uses it up, which is assumed to take a second. An H atom that splits off an arriving molecule on a metal is assumed not to return. This method's transition states missed our check against measurements: r²SCAN+rVV10 put 18 of 19, mostly of small molecules on silicon and metals, lower against the gas than experiments do, and was off by 0.38 eV on average (76% of their mean size, or 3.7 decades in a rate at 250 °C), and rev-vdW-DF2 by 0.30 eV (59%). A second check judged r²SCAN+rVV10's mean errors by pass marks that we fixed beforehand. Its measurements are mostly of small molecules, and its desorptions mostly of weakly bound ones, near 200 K. The 55 free-energy barriers to desorption from metals were 22% off, mostly too high, which passes, but is no better than guessing one value for all (rev-vdW-DF2 was 30% off, mostly too low, and misses). Without Au and Ag r²SCAN+rVV10's error is 32%, which would miss. The 31 on bare oxides and graphite were 18% off, which passes (rev-vdW-DF2 was 29% off, and misses). The 20 prefactors of desorption were 1.5 decades off, mostly too high, which only just passes, but is no better than guessing one value for all. The 16 free-energy barriers to a first reaction on metals were 26% off, mostly too low, which misses (rev-vdW-DF2 was 26% off, mostly too low, and misses). The 14 free-energy barriers to a layer's decomposition on metals were 51% off, mostly too high, which misses, and is no better than guessing one value for all (rev-vdW-DF2 was 50% off, and misses). The worst was four times too high, in a perfect layer that left its fragments no free site, and 3 more layers gave no value. The 10 chances that a precursor reacts at a collision were 4.2 decades off, too high in 8, which misses, and is no better than guessing one value for all (rev-vdW-DF2 was 4.0 decades off, too high in 8, and misses). About half of those references are our estimates from the dose that saturates a face, whereas the calculation is for its best site. The 12 chances that H₂ or CH₄ reacts at a collision with a metal were 1.6 decades off, too high in 12, which passes (rev-vdW-DF2 was 1.0 decades off, too high in 10, and passes). The 43 full layers' densities were 27% off, which misses. On metals the outcome was right for 42 of 43 molecules that react on heating, and 18 of 27 that leave whole, which misses. Another 5 of its slowest cases hadn't ended. No rate was checked for a precursor of Mo, Ru or Hf, on a native oxide, or for any precursor on a layer. These are calculated steps on ideal slabs, and no forecast of whether or where a film grows, even where the methods agree. A rule that we built on such steps called 22 of 50 published cases of selective deposition rightly (44%), where always saying “no selectivity” gets 25."], "members": [{"member": "amorphous Al₂O₃ with 7.2 OH per nm²", "note": "O–H* + SiMe₂(tBu)(NMe₂) → O–SiMe₂(tBu)* + HNMe₂. Its saddle is very loose, or another motion's. In r²SCAN+rVV10 that rate is 10^-6.8 s⁻¹.", "r²SCAN+rVV10": 2.06, "rev-vdW-DF2": 2.16, "optB88-vdW": 1.89, "HSE06-D3(BJ)": 2.09, "ωB97M-V": 2.01}, {"member": "amorphous HfO₂ with 6.7 OH per nm²", "note": "O–H* + SiMe₂(tBu)(NMe₂) → O–SiMe₂(tBu)* + HNMe₂. In r²SCAN+rVV10 that rate is 10^-6.9 s⁻¹.", "r²SCAN+rVV10": 2.07, "rev-vdW-DF2": 2.23, "optB88-vdW": 1.97, "HSE06-D3(BJ)": 2.1, "ωB97M-V": 2.04}, {"member": "amorphous SiO₂ with 4.1 OH per nm²", "note": "O–H* + SiMe₂(tBu)(NMe₂) → O–SiMe₂(tBu)* + HNMe₂. Another proposed path, which might be lower, came to nothing in DFT. In r²SCAN+rVV10 that rate is 10^-1.8 s⁻¹.", "r²SCAN+rVV10": 1.54, "rev-vdW-DF2": 1.56, "optB88-vdW": 1.28, "HSE06-D3(BJ)": 1.52, "ωB97M-V": 1.5}, {"member": "amorphous Si₃N₄ with 4.3 NH₂ and 4.3 NH per nm²", "note": "N–H* + SiMe₂(tBu)(NMe₂) → N–SiMe₂(tBu)* + HNMe₂. In r²SCAN+rVV10 that rate is 10^-12.4 s⁻¹.", "r²SCAN+rVV10": 2.64, "rev-vdW-DF2": 2.68, "optB88-vdW": 2.48, "HSE06-D3(BJ)": 2.58, "ωB97M-V": 2.61}, {"member": "bare Cu(111)", "note": "SiMe₂(tBu)(NMe₂) → C₈H₂₀NSi* + H*, by C–H scission. In r²SCAN+rVV10 that rate is 10^-1.1 s⁻¹. By r²SCAN+rVV10 at 250 °C its H could return within a second, so its rate holds only if that H is carried off.", "r²SCAN+rVV10": 1.47, "rev-vdW-DF2": 1.69, "optB88-vdW": 1.57}, {"member": "bare Mo(110)", "note": "SiMe₂(tBu)(NMe₂) → C₈H₂₀NSi* + H*, by C–H scission. In r²SCAN+rVV10 that rate is 10^4.3 s⁻¹.", "r²SCAN+rVV10": 0.91, "rev-vdW-DF2": 0.98, "optB88-vdW": 0.99}, {"member": "bare Ru(0001)", "note": "SiMe₂(tBu)(NMe₂) → C₈H₂₀NSi* + H*, by C–H scission. In r²SCAN+rVV10 that rate is 10^4.3 s⁻¹.", "r²SCAN+rVV10": 0.91, "rev-vdW-DF2": 0.98, "optB88-vdW": 1.03}, {"member": "bare W(110)", "note": "SiMe₂(tBu)(NMe₂) → C₈H₂₀NSi* + H*, by C–H scission. In r²SCAN+rVV10 that rate is 10^4.3 s⁻¹.", "r²SCAN+rVV10": 0.91, "rev-vdW-DF2": 1.04, "optB88-vdW": 1.08}, {"member": "methylated amorphous SiO₂ (a model of SiOCH), with 2.8 Si–CH₃ and 1.4 OH per nm²", "note": "O–H* + SiMe₂(tBu)(NMe₂) → O–SiMe₂(tBu)* + HNMe₂. In r²SCAN+rVV10 that rate is 10^-2.4 s⁻¹.", "r²SCAN+rVV10": 1.6, "rev-vdW-DF2": 1.65, "optB88-vdW": 1.36, "HSE06-D3(BJ)": 1.62, "ωB97M-V": 1.53}]}]}